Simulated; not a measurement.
{"formula": "As4S4", "space_group": "C2/c", "property": "phonon spectrum", "method": {"name": "harmonic phonons by finite displacements in r²SCAN+rVV10", "program": "The DFT code for the forces and phonopy 4.13 for the interpolation, with our own scripts for the force constants and sums", "known_error": "In our tests of r²SCAN on insulators without moments, the highest optical frequency at Γ, without any longitudinal shift, was typically 1.3% from the measured one (91 crystals) and the entropy at 298 K 1.2% (62), with nine in ten within about 6 and 4%, but one soft polar mode was 30% too low."}, "notes": ["The force constants are from frozen waves at 6 distinct wavevectors, on a superlattice that is at least 13 Å across.", "The LO–TO splitting is from Born charges and ε∞ found by perturbation theory with r²SCAN.", "The sums over the modes are given whether or not the crystal survives to each temperature, and leave out anharmonicity and thermal expansion.", "The low modes, which move whole molecules or free atoms against one another, weren't tested against measurement.", "An instability between the calculated wavevectors could be missed, as could a weak one to a uniform strain.", "The Debye temperature is that of a Debye spectrum with the same mean frequency, and can lie far from the usual one, which rests on the sound waves.", "The dispersion's lines are in the reciprocal axes of the conventional cell, and run from Γ up to the wave that doubles the primitive cell. A point with * is interpolated, which is least sure for the lowest branches, and can make a real mode imaginary. At ζ = 0 the longitudinal modes have their shift for that direction.", "Wavevectors q are in the reciprocal axes of the conventional cell."], "caution": "Some of these results are doubtful; see the notes after them.", "structure": {"cell": {"a": 9.956, "b": 9.287, "c": 8.893, "beta": 102.72}, "sites": [["As", "8f", 0.0027, 0.2048, 0.4462], ["As", "8f", 0.1622, 0.4038, 0.3735], ["S", "4e", 0, 0.0528, 0.25], ["S", "4e", 0, 0.5564, 0.25], ["S", "8f", 0.2015, 0.3047, 0.1587]], "relaxed_in": "r²SCAN+rVV10", "starting_structure": "a measured one from the Crystallography Open Database"}, "values": {"has_imaginary_modes": null, "highest_frequency_cm-1": 381, "optical_frequencies_at_gamma_cm-1": [8, 32, 42, 46, 46, 56, 58, 63, 65, 118, 121, 143, 147, 164, 165, 169, 171, 177, 177, 184, 184, 209, 212, 212, 216, 216, 223, 228, 230, 322, 325, 334, 336, 339, 340, 344, 345, 362, 365, 370, 373, 375, 375, 379, 381], "frequencies_at_zone_boundary_cm-1": {"q = (1/2, 1/2, 1/2)": [20, 21, 34, 35, 39, 42, 43, 47, 58, 59, 60, 61, 117, 120, 145, 150, 167, 168, 169, 170, 176, 176, 182, 182, 206, 212, 213, 215, 216, 217, 229, 231, 322, 322, 336, 337, 338, 344, 348, 350, 363, 363, 372, 374, 374, 376, 378, 378], "q = (1, 0, 0)": [20, 31, 38, 39, 42, 50, 51, 54, 58, 58, 59, 63, 113, 121, 144, 153, 168, 169, 170, 170, 175, 176, 176, 183, 205, 209, 213, 213, 215, 220, 227, 229, 318, 324, 339, 341, 342, 343, 348, 351, 362, 364, 371, 373, 374, 375, 376, 379], "q = (1/2, 1/2, 0)": [23, 25, 36, 36, 38, 46, 46, 50, 52, 54, 58, 63, 115, 122, 144, 151, 166, 167, 169, 172, 176, 177, 180, 184, 206, 210, 213, 214, 218, 219, 229, 230, 321, 323, 336, 338, 340, 343, 347, 349, 363, 364, 372, 372, 374, 376, 378, 379], "q = (0, 0, 1/2)": [28, 28, 28, 28, 38, 38, 40, 40, 50, 50, 60, 60, 120, 120, 145, 145, 167, 167, 168, 168, 177, 177, 184, 184, 211, 211, 214, 214, 217, 217, 232, 232, 323, 323, 336, 336, 340, 340, 345, 345, 363, 363, 374, 374, 376, 376, 381, 381], "q = (1, 0, 1/2)": [38, 38, 40, 40, 44, 44, 52, 52, 54, 54, 59, 59, 117, 117, 149, 149, 168, 168, 171, 171, 175, 175, 181, 181, 206, 206, 213, 213, 216, 216, 230, 230, 321, 321, 337, 337, 344, 344, 350, 350, 363, 363, 373, 373, 374, 374, 378, 378]}, "dispersion_cm-1": {"(ζ, 0, 0)": {"ζ = 0": [0, 0, 0, 8, 32, 42, 46, 46, 56, 58, 63, 65, 118, 121, 143, 147, 164, 165, 169, 171, 177, 177, 184, 184, 210, 212, 212, 216, 216, 223, 230, 230, 322, 325, 334, 336, 339, 344, 344, 345, 362, 365, 372, 373, 375, 375, 379, 381], "ζ = 1/2*": [17, 23, 24, 37, 38, 44, 48, 50, 56, 58, 62, 62, 116, 121, 144, 150, 166, 167, 170, 171, 176, 176, 180, 184, 207, 210, 212, 214, 215, 221, 229, 229, 321, 323, 337, 339, 341, 343, 346, 348, 362, 364, 372, 372, 375, 376, 378, 380], "ζ = 1": [20, 31, 38, 39, 42, 50, 51, 54, 58, 58, 59, 63, 113, 121, 144, 153, 168, 169, 170, 170, 175, 176, 176, 183, 205, 209, 213, 213, 215, 220, 227, 229, 318, 324, 339, 341, 342, 343, 348, 351, 362, 364, 371, 373, 374, 375, 376, 379]}, "(0, ζ, 0)": {"ζ = 0": [0, 0, 0, 8, 32, 42, 46, 46, 56, 58, 63, 65, 118, 121, 143, 147, 164, 165, 171, 171, 177, 177, 184, 184, 209, 212, 212, 216, 216, 223, 228, 230, 322, 325, 334, 336, 340, 342, 344, 349, 362, 365, 370, 373, 375, 375, 379, 381], "ζ = 1/2*": [24, 29, 33, 35, 37, 43, 44, 46, 54, 57, 57, 63, 115, 122, 144, 151, 165, 166, 171, 171, 176, 177, 179, 184, 207, 209, 214, 214, 218, 220, 228, 229, 321, 324, 337, 338, 341, 341, 347, 350, 363, 364, 371, 373, 374, 376, 377, 379], "ζ = 1": [20, 31, 38, 39, 42, 50, 51, 54, 58, 58, 59, 63, 113, 121, 144, 153, 168, 169, 170, 170, 175, 176, 176, 183, 205, 209, 213, 213, 215, 220, 227, 229, 318, 324, 339, 341, 342, 343, 348, 351, 362, 364, 371, 373, 374, 375, 376, 379]}, "(0, 0, ζ)": {"ζ = 0": [0, 0, 0, 8, 32, 42, 46, 46, 56, 59, 63, 65, 118, 121, 143, 147, 164, 165, 169, 171, 177, 177, 184, 184, 209, 212, 212, 216, 216, 223, 230, 232, 322, 325, 334, 336, 339, 341, 344, 345, 362, 365, 373, 374, 375, 379, 380, 381], "ζ = 1/4*": [16, 17, 19, 22, 34, 39, 44, 45, 55, 57, 58, 64, 119, 121, 144, 147, 165, 166, 169, 170, 177, 177, 184, 184, 210, 212, 213, 216, 216, 221, 231, 232, 322, 324, 335, 336, 339, 340, 345, 345, 362, 364, 373, 375, 375, 377, 381, 381], "ζ = 1/2": [28, 28, 28, 28, 38, 38, 40, 40, 50, 50, 60, 60, 120, 120, 145, 145, 167, 167, 168, 168, 177, 177, 184, 184, 211, 211, 214, 214, 217, 217, 232, 232, 323, 323, 336, 336, 340, 340, 345, 345, 363, 363, 374, 374, 376, 376, 381, 381]}}, "density_of_states": {"bin_width_cm-1": 20, "percent_of_modes": [1, 9, 13, 2, 0, 3, 2, 4, 13, 4, 12, 5, 0, 0, 0, 0, 9, 7, 16, 0]}, "mean_frequency_cm-1": 205, "mean_frequency_by_element_cm-1": {"As": 164, "S": 247}, "debye_temperature_of_the_mean_frequency_K": 394, "widest_gap_cm-1": 85, "branch_groups": [{"branches": 12, "range_cm-1": [0, 65], "kinetic_energy_percent": {"As": 68, "S": 32}}, {"branches": 2, "range_cm-1": [113, 122], "kinetic_energy_percent": {"S": 68, "As": 32}}, {"branches": 2, "range_cm-1": [142, 153], "kinetic_energy_percent": {"As": 68, "S": 32}}, {"branches": 8, "range_cm-1": [164, 185], "kinetic_energy_percent": {"As": 61, "S": 39}}, {"branches": 8, "range_cm-1": [205, 233], "kinetic_energy_percent": {"As": 65, "S": 35}}, {"branches": 2, "range_cm-1": [318, 325], "kinetic_energy_percent": {"S": 73, "As": 27}}, {"branches": 6, "range_cm-1": [334, 351], "kinetic_energy_percent": {"S": 71, "As": 29}}, {"branches": 8, "range_cm-1": [362, 381], "kinetic_energy_percent": {"S": 81, "As": 19}}], "zero_point_energy_meV_per_atom": 38.2, "vibrational_free_energy_meV_per_atom": {"50 K": 37, "100 K": 32, "200 K": 12, "298 K": -18, "600 K": -151, "1000 K": -385}, "vibrational_entropy_J_per_K_mol_atoms": {"50 K": 6.1, "100 K": 13.1, "200 K": 24.8, "298 K": 33.4, "600 K": 49.8, "1000 K": 62.4}, "isochoric_heat_capacity_J_per_K_mol_atoms": {"50 K": 7.2, "100 K": 13.4, "200 K": 20.1, "298 K": 22.5, "600 K": 24.3, "1000 K": 24.7}, "isochoric_specific_heat_at_298_K_J_per_g_K": 0.42, "mean_on_site_force_constant_N_per_m": {"As": 168, "S": 143}, "rms_displacement_along_one_axis_at_298_K_Å": null, "rms_displacement_along_one_axis_at_0_K_Å": null, "rms_displacement_by_axis_at_298_K_Å": null}, "measured": ["Measured: heat capacity 47 J/(mol K) for AsS (β, 298.15 K).", "Measured: heat capacity 188.1 J/(mol K), or 23.51 J/(K·mol of atoms) (298.15 K, evaluated from low-temperature).", "Measured: highest zone-centre phonon 383 cm⁻¹ (Raman).", "Measured: standard entropy 63.5 J/(mol K) for AsS (β, 298.15 K).", "Measured: standard entropy 254.1 J/(mol K) (298.15 K, low-temperature heat capacity)."], "ground_state": {"method": "r²SCAN+rVV10", "program": "dft", "energy_above_hull_meV_per_atom": 0, "magnetic_order": "none"}, "notes_on_the_results": {"notes": ["The mode of 8 cm⁻¹ at Γ is within the calculation's noise of zero, and so might be imaginary.", "The optical frequencies at Γ are without the shift of the longitudinal modes, which takes none above the highest.", "The zone's boundary is listed only where a wave doubles the cell. The softest mode there has 71% of its kinetic energy on As and 29% on S. As moves furthest.", "A mode at Γ or on the zone's boundary is too soft, beside the calculation's noise, to be sure of its frequency or that it's real, so the displacements are unsettled and may be far off, and the sums at 50 to 200 K are less sure than the rest.", "The remaining notes are on the crystal's structure and ground state.", "In our tests on crystals of molecules, so narrow a gap in r²SCAN+rVV10 was typically 25 to 40% narrower than HSE06's, which may itself be too narrow."]}, "run_times": {"this_property": ["r²SCAN+rVV10 single point, 112 runs: from 8 s (16 atoms, 64 k-points) to 74 s (32 atoms, 32 k-points) on 16 vCPUs, summing to 59 min.", "r²SCAN DFPT permittivity and Born charges with their ground state (16 atoms, 45 k-points, further k-points of its own for the field's response): 57 s on 4 vCPUs (AMD EPYC 9R45).", "phonopy, phonon spectrum and thermal properties from given force constants (16 atoms): 3 s on 4 vCPUs (AMD EPYC).", "phonopy, phonon density of states from given force constants (16 atoms): 2 s on 4 vCPUs (AMD EPYC).", "phonopy, phonon dispersion from given force constants (16 atoms): 1 s on 4 vCPUs (AMD EPYC).", "Together these used 16 vCPU-hours."]}}